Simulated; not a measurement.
{"material": "amorphous SiO₂/largely crystalline HfO₂ with an oxide layer of 50% Ac and 50% Sn", "family": "dipole layers between amorphous silica and largely crystalline hafnia", "design": {"dopant": "Ac", "codopant": "Sn", "share": 50}, "added_cations_1e14_per_cm2": {"Ac": 3.63, "Sn": 3.63}, "method": "Learned potentials made this structure. NEP89 quenched the two films, and PET-MAD relaxed them, and then, with every mass set to 25 u, melted the middle of the stack at 5000 K, held it at 3200 K for 4.5 ps, cooled it to 1400 K in 9 ps and then to 100 K, and relaxed it. r²SCAN at 500 eV (PAW, Γ point, dipole correction) then relaxed it for up to 12 steps, towards 0.12 eV/Å. Atoms tagged 0 stayed where the potentials put them, and those tagged 2 moved as one body. The undoped stacks' and crystalline oxides' values were calculated beforehand in the DFT code, with the same PAW files. A threshold shift is the vacuum step of a blank, which is the same stack with a layer of HfO₂, less this stack's.", "check_against_measurements": "This method missed its check: for six elements, differences between mean shifts were 0.32 V off, where 0.25 was allowed and predicting no change gives 0.44. That supports a large change's direction, and not its size. The other quantities are unchecked. No measured shift was compared for Ac. No measured shift was compared for Sn.", "limits": "There is no silicon channel, gate metal or fixed charge, and the layer was put at the interface by hand. The potentials have no explicit long-range electrostatics. PET-MAD's energies favour large dipoles more than r²SCAN's do, so it probably exaggerates differences between layers. The slab's free faces can set its gap. The melt's height is fixed by an assumed volume for each oxide, which the added thickness mostly repeats.", "note": "This is one small glass. Its step scatters from glass to glass by 0.6 to 1.2 V, depending on the layer, so only the mean of many is a prediction. A state's shares are as the DFT code divides it among the atoms, and another division would give other shares.", "zero_of_the_shifts": "The blank only adds HfO₂ to HfO₂, which should shift nothing, yet its vacuum step lies 0.26 ± 0.05 V from that of the stack with no layer, for an unknown cause. So the zero of these shifts is unsure by about that much, and those from the blank were mostly more negative than the measured ones.", "threshold_shift_of_all_cells_V": {"mean": -0.503, "standard_error": 0.077, "cells": 111, "mean_from_the_stack_with_no_layer": -0.244}, "r2SCAN": {"vacuum_step_hafnia_less_silica_eV": -0.575, "slab_gap_eV": 1.317, "highest_filled_state_shares": {"Si": 0.0, "O": 0.96, "Hf": 0.04, "Sn": 0.0, "Ac": 0.0}, "lowest_empty_state_shares": {"Si": 0.03, "O": 0.58, "Hf": 0.01, "Sn": 0.38, "Ac": 0.0}, "threshold_shift_V": -0.387, "largest_force_left_eV_per_angstrom": 0.442, "dopants": {"Ac": {"effective_coordination_number": 6.44, "oxygen_bond_angstrom": 2.565, "share_of_its_oxygens_on_Si": 0.52, "share_of_its_oxygens_on_Hf": 0.48}, "Sn": {"effective_coordination_number": 4.8, "oxygen_bond_angstrom": 2.012, "share_of_its_oxygens_on_Si": 0.6, "share_of_its_oxygens_on_Hf": 0.27}}, "Si_O_Si_bridges": 38, "oxygens_on_one_Si": 20, "O_O_bonds": 0}, "structure_from_the_learned_potentials": {"cell_angstrom": [10.5, 10.5, 30.0], "elements": "Si O Si O O Si Si O Si O O O O Si O Si O O O O Si O Si O O Si Si Si O O O O Si O O Si O O O Si O O O Si O Si O O O O O O O Si Si O O O O O O O Si Si Si O Si O O Si O O Hf Hf Hf Hf Hf O O O Hf Hf O Hf Hf O O O O O O Hf O O O O O O Hf Hf O Hf O O O O O O Hf O O O Hf O Hf O Hf Hf O O O O O Hf O Hf O O O O O Hf Hf O Hf Hf O O O O O O O O Sn Ac Ac O Sn O O O O O Ac O O Sn Sn Ac O O O O O O", "tags": "1111001010010000000001011110000101010010101000101011001100011111111100112221222221112211211212121111121211121212221211212212121212211221211121221111111111111111111111", "positions_angstrom": [[7.955, 5.223, 8.942], [2.938, 5.901, 12.338], [2.455, 2.17, 10.634], [2.162, 1.371, 12.048], [0.617, 8.298, 5.939], [5.634, 7.336, 8.62], [3.149, 6.106, 13.955], [6.863, 6.361, 9.07], [0.422, 10.118, 15.421], [8.092, 10.269, 8.016], [0.619, 5.64, 6.075], [4.828, 7.854, 9.939], [3.835, 1.949, 5.449], [0.667, 4.243, 6.905], [4.625, 6.351, 7.794], [8.202, 0.136, 6.421], [4.425, 3.103, 7.69], [7.179, 9.641, 5.609], [0.771, 4.534, 8.504], [8.822, 2.155, 8.65], [4.677, 1.736, 8.529], [3.627, 9.036, 12.226], [8.435, 2.931, 7.283], [2.829, 9.586, 9.764], [0.504, 3.242, 18.568], [1.654, 5.103, 11.707], [5.414, 7.424, 15.503], [1.352, 7.004, 6.535], [7.817, 1.752, 6.298], [5.42, 7.312, 5.448], [9.778, 3.491, 6.583], [0.306, 9.77, 10.646], [3.579, 0.453, 6.092], [9.391, 2.874, 12.143], [2.006, 3.444, 6.472], [4.122, 9.148, 10.66], [9.753, 10.49, 5.941], [1.272, 7.04, 8.169], [5.338, 10.218, 10.692], [5.799, 8.831, 6.014], [6.312, 8.795, 15.32], [2.869, 7.014, 5.987], [2.143, 3.728, 10.954], [7.788, 0.97, 9.064], [6.238, 1.427, 8.853], [0.658, 9.84, 6.437], [8.182, 4.462, 10.328], [2.009, 0.063, 5.882], [9.325, 6.087, 8.7], [0.725, 9.852, 8.046], [7.967, 0.596, 10.627], [9.316, 5.785, 15.735], [3.978, 0.544, 7.67], [3.627, 3.347, 6.295], [2.608, 4.124, 16.048], [1.466, 1.388, 9.591], [5.976, 8.555, 7.607], [4.214, 4.76, 5.696], [7.401, 4.099, 7.806], [0.876, 6.042, 10.609], [8.052, 4.87, 12.987], [3.951, 2.017, 9.984], [8.119, 3.776, 11.778], [0.414, 5.995, 9.074], [2.841, 0.975, 16.481], [1.016, 4.361, 16.084], [1.327, 10.214, 9.517], [6.698, 2.919, 11.79], [4.566, 9.791, 5.531], [4.319, 6.324, 6.191], [3.733, 0.236, 15.261], [7.614, 0.704, 13.372], [6.816, 4.372, 23.021], [9.403, 2.619, 24.119], [4.153, 9.621, 24.112], [9.83, 4.294, 17.367], [9.405, 9.618, 24.117], [8.256, 0.872, 24.545], [5.407, 6.12, 22.536], [2.685, 6.121, 22.732], [1.569, 4.372, 23.023], [4.211, 6.012, 20.409], [2.525, 6.314, 19.453], [10.42, 2.962, 20.39], [9.402, 6.118, 24.118], [5.447, 4.374, 24.496], [4.132, 0.549, 20.436], [4.108, 4.031, 20.233], [0.197, 7.874, 24.485], [1.37, 8.073, 20.984], [8.081, 5.489, 18.227], [1.57, 7.872, 23.015], [1.13, 9.382, 18.864], [8.255, 4.372, 24.547], [7.05, 0.628, 16.652], [0.196, 4.367, 24.493], [0.139, 6.096, 18.204], [4.356, 8.105, 16.596], [9.658, 4.659, 14.169], [2.555, 9.724, 20.232], [1.345, 0.674, 20.909], [6.818, 7.867, 23.017], [0.133, 8.69, 16.09], [2.682, 2.624, 22.735], [9.332, 1.205, 20.11], [3.637, 0.292, 17.705], [6.839, 7.85, 20.927], [0.158, 2.614, 22.537], [5.078, 2.349, 20.476], [7.937, 6.118, 22.725], [6.713, 0.805, 20.812], [5.404, 2.63, 22.536], [6.82, 0.872, 23.017], [2.682, 9.622, 22.724], [10.069, 9.573, 20.109], [5.446, 0.873, 24.484], [7.764, 1.11, 18.726], [5.322, 9.977, 16.721], [8.256, 7.864, 24.545], [1.363, 4.365, 20.987], [7.932, 2.623, 22.73], [3.006, 7.875, 24.542], [5.993, 2.268, 18.752], [4.153, 2.623, 24.122], [9.412, 4.714, 20.395], [1.567, 0.871, 23.018], [3.505, 5.049, 17.015], [3.006, 0.87, 24.543], [4.069, 8.311, 20.363], [0.155, 9.623, 22.532], [5.447, 7.872, 24.488], [5.715, 9.457, 20.415], [7.702, 5.955, 20.173], [3.006, 4.375, 24.552], [4.154, 6.122, 24.121], [0.584, 6.172, 20.226], [5.405, 9.617, 22.529], [9.527, 0.306, 14.977], [4.759, 1.413, 13.023], [6.77, 4.371, 20.958], [0.162, 6.117, 22.538], [2.103, 6.942, 14.786], [0.196, 0.867, 24.491], [7.929, 9.619, 22.735], [7.927, 1.627, 15.183], [5.942, 4.367, 17.397], [2.036, 7.275, 17.107], [8.438, 2.742, 17.774], [6.337, 0.919, 11.864], [9.405, 7.538, 20.152], [0.674, 4.86, 12.948], [6.412, 3.004, 15.168], [1.286, 10.147, 13.985], [6.429, 6.384, 16.168], [8.527, 7.682, 17.024], [5.736, 6.138, 19.214], [6.128, 9.645, 18.49], [3.167, 0.137, 13.293], [5.327, 3.611, 13.486], [9.994, 0.623, 12.324], [4.651, 6.741, 14.237], [9.338, 3.046, 15.248], [3.142, 4.517, 14.528], [8.769, 9.757, 18.601], [3.064, 2.563, 16.295], [1.294, 0.583, 16.411]]}, "structure_after_r2SCAN": {"cell_angstrom": [10.5, 10.5, 30.0], "elements": "Si O Si O O Si Si O Si O O O O Si O Si O O O O Si O Si O O Si Si Si O O O O Si O O Si O O O Si O O O Si O Si O O O O O O O Si Si O O O O O O O Si Si Si O Si O O Si O O Hf Hf Hf Hf Hf O O O Hf Hf O Hf Hf O O O O O O Hf O O O O O O Hf Hf O Hf O O O O O O Hf O O O Hf O Hf O Hf Hf O O O O O Hf O Hf O O O O O Hf Hf O Hf Hf O O O O O O O O Sn Ac Ac O Sn O O O O O Ac O O Sn Sn Ac O O O O O O", "tags": "1111001010010000000001011110000101010010101000101011001100011111111100112221222221112211211212121111121211121212221211212212121212211221211121221111111111111111111111", "positions_angstrom": [[7.888, 5.164, 9.015], [3.157, 5.579, 12.129], [2.464, 2.038, 10.613], [2.222, 1.262, 12.057], [0.617, 8.298, 5.939], [5.634, 7.336, 8.62], [3.444, 5.714, 13.714], [6.863, 6.361, 9.07], [0.488, 9.714, 15.322], [8.092, 10.269, 8.016], [0.619, 5.64, 6.075], [4.847, 7.798, 9.942], [3.835, 1.949, 5.449], [0.667, 4.243, 6.905], [4.625, 6.351, 7.794], [8.202, 0.136, 6.421], [4.425, 3.103, 7.69], [7.179, 9.641, 5.609], [0.771, 4.534, 8.504], [8.822, 2.155, 8.65], [4.677, 1.736, 8.529], [3.654, 8.801, 12.166], [8.435, 2.931, 7.283], [2.842, 9.534, 9.752], [0.525, 2.598, 18.338], [1.738, 4.955, 11.591], [5.63, 6.798, 15.388], [1.352, 7.004, 6.535], [7.817, 1.752, 6.298], [5.42, 7.312, 5.448], [9.778, 3.491, 6.583], [0.316, 9.657, 10.662], [3.579, 0.453, 6.092], [9.149, 2.878, 12.203], [2.006, 3.444, 6.472], [4.126, 9.066, 10.627], [9.753, 10.49, 5.941], [1.272, 7.04, 8.169], [5.328, 10.16, 10.732], [5.799, 8.831, 6.014], [6.561, 8.14, 15.259], [2.869, 7.014, 5.987], [2.102, 3.584, 10.806], [7.788, 0.97, 9.064], [6.238, 1.427, 8.853], [0.658, 9.84, 6.437], [7.79, 4.319, 10.384], [2.009, 0.063, 5.882], [9.312, 5.974, 8.94], [0.725, 9.852, 8.046], [7.951, 0.633, 10.64], [9.604, 5.372, 15.64], [3.978, 0.544, 7.67], [3.627, 3.347, 6.295], [2.77, 3.575, 15.794], [1.453, 1.283, 9.602], [5.976, 8.555, 7.607], [4.214, 4.76, 5.696], [7.401, 4.099, 7.806], [1.001, 6.02, 10.604], [8.03, 4.966, 13.039], [3.971, 1.933, 9.997], [7.893, 3.829, 11.907], [0.438, 5.982, 9.102], [3.008, 0.462, 16.285], [1.207, 3.765, 15.752], [1.316, 10.124, 9.527], [6.418, 2.968, 12.151], [4.566, 9.791, 5.531], [4.319, 6.324, 6.191], [3.808, -0.367, 15.066], [7.59, 0.588, 13.424], [6.895, 3.704, 22.866], [9.482, 1.951, 23.965], [4.232, 8.953, 23.957], [9.934, 3.724, 17.154], [9.484, 8.951, 23.962], [8.335, 0.204, 24.39], [5.486, 5.452, 22.382], [2.764, 5.453, 22.577], [1.648, 3.704, 22.869], [4.335, 5.374, 20.326], [2.67, 5.668, 19.332], [10.584, 2.303, 20.219], [9.481, 5.45, 23.964], [5.526, 3.707, 24.341], [4.225, -0.118, 20.27], [4.335, 3.394, 19.873], [0.275, 7.206, 24.331], [1.444, 7.417, 20.829], [8.236, 4.79, 18.1], [1.648, 7.204, 22.861], [1.288, 8.745, 18.73], [8.334, 3.704, 24.393], [7.062, 0.013, 16.478], [0.275, 3.699, 24.338], [0.322, 5.397, 18.063], [4.487, 7.482, 16.382], [9.732, 4.376, 13.987], [2.669, 9.051, 20.161], [1.399, 0.006, 20.751], [6.897, 7.199, 22.862], [0.252, 8.264, 15.933], [2.761, 1.956, 22.581], [9.419, 0.616, 19.906], [3.834, -0.142, 17.507], [6.989, 7.227, 20.793], [0.237, 1.946, 22.383], [5.175, 1.666, 20.333], [8.016, 5.45, 22.571], [6.817, 0.115, 20.663], [5.482, 1.962, 22.381], [6.898, 0.204, 22.863], [2.761, 8.954, 22.569], [10.219, 8.911, 19.99], [5.524, 0.205, 24.33], [7.855, 0.393, 18.61], [5.429, 9.345, 16.585], [8.335, 7.197, 24.39], [1.53, 3.682, 20.81], [8.01, 1.956, 22.576], [3.085, 7.208, 24.388], [6.165, 1.586, 18.657], [4.232, 1.955, 23.967], [9.563, 4.039, 20.265], [1.646, 0.204, 22.863], [3.632, 4.52, 16.724], [3.085, 0.202, 24.388], [4.178, 7.645, 20.254], [0.234, 8.955, 22.377], [5.526, 7.204, 24.334], [5.832, 8.775, 20.277], [7.879, 5.318, 20.073], [3.084, 3.707, 24.398], [4.233, 5.454, 23.967], [0.729, 5.496, 20.074], [5.484, 8.95, 22.374], [9.611, -0.032, 14.923], [4.716, 1.186, 13.052], [6.884, 3.735, 20.793], [0.24, 5.449, 22.384], [2.364, 6.348, 14.625], [0.275, 0.199, 24.337], [8.008, 8.951, 22.58], [8.1, 1.274, 15.38], [5.952, 3.8, 17.571], [2.109, 6.703, 16.986], [8.533, 1.96, 17.339], [6.382, 0.786, 11.901], [9.532, 6.86, 19.959], [0.806, 4.654, 12.84], [6.44, 2.631, 15.27], [1.264, 9.802, 13.833], [6.534, 5.688, 16.07], [8.591, 7.128, 16.912], [5.871, 5.626, 19.158], [6.249, 9.019, 18.342], [3.08, -0.166, 13.208], [5.237, 2.933, 13.817], [10.002, 0.564, 12.345], [4.971, 6.186, 13.996], [9.395, 2.754, 15.052], [3.542, 3.963, 14.177], [8.887, 9.093, 18.5], [3.326, 2.026, 15.884], [1.435, 0.175, 16.264]]}, "run_times": ["melt and quench of 2 cells with the learned potential PET-MAD, 64 runs (166 atoms): 2,729 to 7,114 s each on 4 vCPUs (AMD EPYC, Intel Xeon).", "r²SCAN relaxation, 127 runs (166 atoms): 375 to 3,554 s each on 16 vCPUs (AMD EPYC, Intel Xeon).", "HSE06 single point, 3 runs (166 atoms): 745 to 1,917 s each on 16 vCPUs (AMD EPYC, Intel Xeon)."]}